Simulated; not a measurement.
{"formula": "La2OI3", "space_group": "C2/m", "property": "relaxed structure and formation energy", "method": {"name": "r²SCAN+rVV10", "program": "our DFT code", "known_error": "On layered crystals in our tests, it missed measured formation enthalpies by 0.08 eV per atom and volumes by 1.9% on average. Its competing phases and elements may have used any of our builds. Put on one zero, their energies agreed within 0.13 meV per atom in nine of ten, but about one magnetic run in fifty ended in another state."}, "notes": ["The values with spin–orbit coupling rest on a further run, with no atom moved. All the others leave it out. In our tests on six compounds, our DFT code and VASP differed by 0.01 eV per atom on average in the coupling's effect on the formation energy.", "The hull is built from a list of measured and predicted phases of these elements, in the same method. Most of those were relaxed by a learned potential and then loosely by DFT, which in a few left the potential's cell as it was.", "A label such as La1 counts that element's sites, in the structure's order.", "The formation energy is relative to double hcp La, O₂ molecules and solid I₂.", "Our list of phases has no other structure of this formula, so none was compared."], "caution": "Some of these results are doubtful; see the notes after them.", "structure": {"cell": {"a": 18.62, "b": 4.247, "c": 11.925, "beta": 121.02}, "sites": [["La", "4i", 0.0745, 0, 0.4556], ["La", "4i", 0.3728, 0, 0.2267], ["O", "4i", 0.0764, 0, 0.6617], ["I", "4i", 0.1618, 0, 0.0128], ["I", "4i", 0.2718, 0, 0.3815], ["I", "4i", 0.452, 0, 0.7732]], "relaxed_in": "r²SCAN+rVV10", "before_relaxation": {"source": "a calculated one from the Alexandria database", "space_group": "C2/m", "cell": {"a": 20.868, "b": 4.273, "c": 12.824, "beta": 126.14}, "sites": [["La", "4i", 0.0664, 0, 0.4613], ["La", "4i", 0.3713, 0, 0.2293], ["O", "4i", 0.0769, 0, 0.6595], ["I", "4i", 0.1703, 0, 0.0062], ["I", "4i", 0.2854, 0, 0.3784], ["I", "4i", 0.4677, 0, 0.7613]]}}, "values": {"formation_energy_eV_per_atom": -2.317, "energy_above_hull_meV_per_atom": 61, "cohesive_energy_eV_per_atom": 4.93, "band_gap_eV": 0.79, "gap_is_direct": false, "least_direct_gap_eV": 0.98, "density_g_per_cm3": 5.54, "volume_Å3_per_atom": 33.67, "magnetic_order": "none", "formation_energy_with_spin_orbit_eV_per_atom": -2.305, "band_gap_with_spin_orbit_eV": 0.79, "least_direct_gap_with_spin_orbit_eV": 0.98, "dimensions_of_bonding": 2, "is_polar": false, "nearest_neighbours_Å": {"La–O": 2.41, "La–I": 3.24}, "neighbours": {"La1": "2 O at 2.41 and 2.44 Å (90° apart), 5 I (2 at 3.28, 2 at 3.29 and 1 at 4.20 Å) and 5 La (1 at 3.44, 2 at 3.94 and 2 at 4.00 Å) [1 more I at 5.02 Å]", "La2": "2 O at 2.42 Å (122° apart) and 5 I at 3.24 to 3.41 Å", "O": "4 La (1 at 2.41, 2 at 2.42 and 1 at 2.44 Å)", "I1": "3 La (2 at 3.35 and 1 at 3.41 Å)", "I2": "4 La (1 at 3.24, 2 at 3.28 and 1 at 4.20 Å)", "I3": "3 La (1 at 3.26 and 2 at 3.29 Å)"}, "lowest_mixture_of_other_formulas": [{"formula": "LaI2", "space_group": "P6_3/mmc", "share_of_atoms": 0.5, "formation_energy_eV_per_atom": -1.654, "structure_is_by_analogy": true}, {"formula": "LaOI", "space_group": "P4/nmm", "share_of_atoms": 0.5, "formation_energy_eV_per_atom": -3.103, "structure_is_from": "the Materials Project"}], "energy_above_that_mixture_meV_per_atom": 61}, "notes_on_the_results": {"notes": ["DFT reaches this structure both by itself and after a learned potential has taken the relaxation's first steps. No distortion of lower symmetry was looked for, except any that an order of spins or orbitals brings, so the crystal may be unstable against one.", "Through its 2 O and 5 I, La1 shares edges with 9 La, and a corner with 1 La. Through its 2 O and 5 I, La2 shares edges with 8 La, and a corner with 1 La.", "The strongest bonds, judged by their lengths, form layers, and the shortest contact between those is I–I at 3.94 Å.", "The LaI₂ in the mixture lies 9 meV per atom below a measured form, which is in space group I4/mmm (COD 1529708).", "No moments survive from a start with parallel spins.", "The band gap is indirect, from a point near k = (0.07, 0.5, −0.02) to the zone-boundary point k = (0, 0, 0.5). The least direct gap lies at the zone-boundary point k = (0, 0, 0.5). Here k is in the reciprocal axes of the conventional cell.", "At its size, the gap in r²SCAN+rVV10 is typically 20 to 40% too narrow, by our tests, and can be under half the real one."]}, "run_times": {"relaxation_and_ground_state": ["The learned potential PET-MAD, first guess at the structure, which DFT may not use (12 atoms): 11 s on 4 vCPUs (AMD EPYC).", "Our DFT code, r²SCAN+rVV10 single point, 5 runs (12 atoms): from 22 s (24 k-points, spin-polarised) to 35 s (160 k-points) on 4 vCPUs, summing to 2.3 min.", "Our DFT code, r²SCAN+rVV10 relaxation, 4 runs (12 atoms): from 28 s (24 k-points, 6 steps) to 42 s (24 k-points, 4 steps) on 4 vCPUs, summing to 2.2 min.", "Our DFT code, r²SCAN+rVV10 single point with band energies, 2 runs (12 atoms, 60 k-points): 17 s (bands at 45 k-points) and 23 s (bands at 125 k-points) on 16 vCPUs.", "Our DFT code, r²SCAN+rVV10+SOC single point with band energies (12 atoms, 36 k-points, bands at 12 k-points): 44 s on 4 vCPUs (AMD EPYC 9R45).", "Together these used 32 vCPU-minutes."]}}